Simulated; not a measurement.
{"fragment": "CHOH", "formula": "CH2O", "face": "Ir(211)", "about": "Part of a network of reactions for the thermal atomic layer deposition of Ir on itself. The slab was cut from the crystal at rev-vdW-DF2's lattice (a = 3.859 Å), and is 8.5 Å thick, with its lowest 50% of atoms held. It has (111) terraces three atoms wide, between (100) steps. In rev-vdW-DF2's tests of this slab with Cl, CO and an adatom, a finer k-mesh than the energies' moved an energy of adsorption by up to 0.008 eV (0.4%), a wider cell (where the site was the same) by 0.009 eV (0.5%), and more held layers by 0.02 eV (1.2%), where the percentages are of those energies' mean size.", "method": "Plane-wave PAW DFT. rev-vdW-DF2 made the structures and vibrations, from starts that learned potentials proposed, and r²SCAN+rVV10, optB88-vdW and RPBE are single points on those structures. optB88-vdW is close kin to rev-vdW-DF2, so their agreement shows little, and RPBE has no dispersion, so it binds large fragments too weakly. A star marks what is adsorbed. Each fragment is alone in its cell on a clean face, where a film that grows is crowded and rough. Energies are electronic, with no zero-point energy unless they say so. The slab is Ir72, with its lowest 36 atoms held, in a cell of 1.09 nm² by 25 Å, with a dipole correction. Its k-mesh is 2×2 shifted for structures and 3×3 shifted for energies, which are extrapolated from a Gaussian smearing of 0.2 eV. Each energy had a search for lower electronic states. rev-vdW-DF2's also tested for a magnet, and the other methods have spin only where it found one. Free molecules and solids were relaxed in rev-vdW-DF2 too, in cells and meshes of their own, and each method has one cutoff for them and the slab. Atoms count as bonded within 1.22 times the sum of their covalent radii plus 0.1 Å, and hollows of different stacking aren't told apart. Wavenumbers are with the slab held still, so by the reduced mass the stretch of a bond to one of its atoms is too low, by up to about half where that atom is much the lighter.", "search": "The learned potential PET-MAD relaxed 40 starts, which were made by docking it at random sites. It then tried 16 changes to the lowest. Another learned potential relaxed 96 more starts. DFT relaxed 4 of the proposed structures.", "known_errors": ["Against 9 binding energies of H, O and small molecules on Ru, Rh and Ir, derived from measurements, the mean absolute error was 0.33 eV (29% of the mean size) in rev-vdW-DF2, 0.49 (43%) in r²SCAN+rVV10, 0.33 (29%) in optB88-vdW and 0.29 (25%) in RPBE. In rev-vdW-DF2, all of them were too strong. RPBE's error is mostly that of NH₃ and two alkanes, which it binds too weakly or not at all. In rev-vdW-DF2, 7 differences between them of over 0.2 eV (0.61 on average) were 25% off, and 100% had the right sign. So rev-vdW-DF2 missed our pass mark (0.2 eV and 25%, with differences under 50% off and 85% right in sign). Trends between faces are barely tested. No measured case had a halogen, a precursor or a large ligand, or was on Mo or a compound.", "A random 75 early fragments were searched again, about three times as hard and from another seed. In rev-vdW-DF2 that found a state over 0.1 eV lower (3% of a mean formation energy) in 6 of them, by at most 0.8 eV. The larger ones among them had had about 50 to 65 starts on PET-MAD, where later ones have 112."], "first_starts_that_became_something_else_on_PET-MAD": {"COH* + H*": 3}, "formation_energy_eV": {"reaction": "CH4(g) + H2O(g) → CHOH* + 2 H2(g)", "rev-vdW-DF2": 0.45, "r²SCAN+rVV10": 0.47, "optB88-vdW": 0.47, "RPBE": 1.1, "range": "0.65 eV, 104% of their mean size (0.02 eV without RPBE)", "signs": "agree"}, "in_rev-vdW-DF2": {"bonded": "C to 2 Ir", "bonds_to_the_slab_Å": {"C1–Ir(s)": [2.09, 2.1]}, "own_bonds_Å": {"C1–H2": 1.1, "C1–O3": 1.35, "O3–H4": 0.99}, "bader_charge_e": -0.08, "bader_charges_e": {"C1": 0.34, "H2": 0.07, "O3": -1.05, "H4": 0.55}, "work_function_eV": {"clean": 5.53, "with_it": 5.51}, "d_band_centre_of_the_bonded_atoms_when_clean_eV": -1.9, "largest_move_of_a_slab_atom_Å": 0.07, "wavenumbers_cm-1": "88 137 277 289 446 511 817 1104 1169 1339 2942 3346", "poses_and_their_eV_above_it_on_the_structures_mesh": [["C to 2 Ir", 0.0], ["C to 2 Ir", 0.02]], "structure_Å": "C1 0.00 0.00 1.56; H2 -0.44 -0.53 2.42; O3 0.80 0.98 2.03; H4 1.20 1.47 1.27; Ir(s) 0.66 -1.30 0.06; Ir(s) -1.41 0.39 0.06"}, "run_times": ["a search for a fragment's poses with the learned potential PET-MAD (76 atoms): 165 s on 16 vCPUs (AMD EPYC).", "relaxations with a learned potential, and not DFT (76 atoms): 11 s on one shared H100.", "rev-vdW-DF2 relaxation of a slab, 5 runs (72 to 76 atoms): 37 to 734 s each on 16 vCPUs (AMD EPYC, Intel Xeon).", "rev-vdW-DF2 single point on a slab, with a search for lower electronic states, 3 runs (72 to 76 atoms): 23 to 684 s each on 16 vCPUs (AMD EPYC, Intel Xeon).", "r²SCAN+rVV10 single point on a slab, with a search for lower electronic states, 2 runs (72 to 76 atoms): 120 to 177 s each on 16 vCPUs (AMD EPYC).", "optB88-vdW single point on a slab, with a search for lower electronic states, 2 runs (72 to 76 atoms): 48 to 130 s each on 16 vCPUs (AMD EPYC, Intel Xeon).", "RPBE single point on a slab, with a search for lower electronic states, 2 runs (72 to 76 atoms): 37 to 39 s each on 16 vCPUs (AMD EPYC).", "rev-vdW-DF2 force constants of an adsorbate by finite differences in the DFT code (76 atoms): 1,719 s on 16 vCPUs (Intel Xeon)."]}